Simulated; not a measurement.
{"formula": "SrCa8Ir2", "space_group": "C2/m", "property": "orbital make-up of the electronic states", "method": {"name": "r²SCAN, with Löwdin's projections of the states", "program": "our DFT code", "known_error": "In our tests on 61 crystals, our DFT code and VASP agreed within 0.05 eV on a centre and 1 point on a share nine times in ten, but another choice of orbitals often changes a share by 10 to 60% of itself, and typically moves a centre by 0.1 eV, or by 0.3 for an early metal's d and 0.7 for a metal's p."}, "notes": ["Our DFT code projects the states on free atoms' orbitals, made orthogonal by Löwdin's method, and our own script averages over energy, so counts and shares are approximate.", "A shell's centre is the mean energy of the middle 80% of its filled states, over all its element's atoms, and its marks are the means around their 10% and 90% points. Its count includes its share of the bonds, so a formally empty shell has one too.", "Energies are from the Fermi level, and states are counted down to −12 eV. A shell may have gaps between its marks, so its centre is a mean and needn't be a level. Weight in a distant band can pull a mark far out, and the centre too.", "Densities of states are of both spins, and are converged to about 5%, except beside narrow peaks and in dips. Those at the Fermi level are averaged over about 0.1 eV, so beside a steep edge they take in its tail.", "The rest of the states lies in shells that aren't named, such as most elements' outer s, or in no orbital, as between the atoms. Most metals' empty p shells aren't projected on, so their neighbours' counts and shares take in part of that weight.", "The empty d shells of Sr and Ca are projected on for the shares, and not for the counts.", "The d shells of Sr and Ca are wide enough to take in part of the neighbours' states, so their weight at the Fermi level can be too high.", "These states are calculated without spin–orbit coupling, which would split Ir 5d."], "structure": {"cell": {"a": 21.853, "b": 4.174, "c": 9.262, "beta": 115.24}, "sites": [["Sr", "2a", 0, 0, 0], ["Ca", "4i", 0.1184, 0, 0.4941], ["Ca", "4i", 0.1862, 0, 0.9363], ["Ca", "4i", 0.2894, 0, 0.7092], ["Ca", "4i", 0.4464, 0, 0.2897], ["Ir", "4i", 0.3061, 0, 0.2759]], "relaxed_in": "r²SCAN", "starting_structure": "a calculated one from the Alexandria database"}, "values": {"filled_shells": {"Ir 5d": {"electrons_per_atom": 8.9, "centre_eV": -1.91, "lower_mark_eV": -2.3, "upper_mark_eV": -1.4}}, "states_at_the_fermi_level_per_eV_per_atom": 0.65, "mean_states_per_eV_per_atom_in_ranges_from_the_fermi_level": {"−1.5 to 0 eV": 0.59, "−0.3 to 0 eV": 0.65, "0 to 0.3 eV": 0.64, "0 to 1.5 eV": 0.94}, "shares_at_the_fermi_level_percent": {"Ca 3d": 49, "Sr 4d": 15, "Ir 5d": 6, "the rest": 30}, "states_at_the_fermi_level_per_eV_per_atom_of_its_element": {"Sr 4d": 1.08, "Ca 3d": 0.44, "Ir 5d": 0.21}}, "ground_state": {"method": "r²SCAN", "program": "our DFT code", "energy_above_hull_meV_per_atom": 53, "magnetic_order": "none"}, "notes_on_the_results": {"notes": ["Within 1.5 eV of the Fermi level the density of states, per eV and atom and averaged over about 0.1 eV, is highest (1.32) at +0.85 eV. Within 1.5 eV of the Fermi level it is lowest (0.52) at −0.75 eV."]}, "run_times": {"this_property": ["Our DFT code, r²SCAN single point with density of states, 2 runs (11 atoms, 405 k-points, 2,048-point k-mesh for the density of states): 93 s to 2.1 min each on 16 vCPUs (AMD EPYC).", "Of these, the runs added for the analysis of the shells (methods run: r²SCAN) used 25 vCPU-minutes.", "Of these, the runs added for the analysis of the Fermi level (methods run: r²SCAN) used 33 vCPU-minutes.", "A calculation may also rest on runs that weren't added for it."]}}